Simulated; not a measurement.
{"material": "amorphous SiO₂/largely crystalline HfO₂ with an oxide layer of 75% Sr and 25% Mg", "family": "dipole layers between amorphous silica and largely crystalline hafnia", "design": {"dopant": "Mg", "codopant": "Sr", "share": 75}, "added_cations_1e14_per_cm2": {"Mg": 1.81, "Sr": 5.44}, "method": "Learned potentials made this structure. NEP89 quenched the two films, and PET-MAD relaxed them, and then, with every mass set to 25 u, melted the middle of the stack at 5000 K, held it at 3200 K for 4.5 ps, cooled it to 1400 K in 9 ps and then to 100 K, and relaxed it. r²SCAN at 500 eV (PAW, Γ point, dipole correction) then relaxed it for up to 12 steps, towards 0.12 eV/Å. Atoms tagged 0 stayed where the potentials put them, and those tagged 2 moved as one body. The undoped stacks' and crystalline oxides' values were calculated beforehand in the DFT code, with the same PAW files. A threshold shift is the vacuum step of a blank, which is the same stack with a layer of HfO₂, less this stack's.", "check_against_measurements": "This method missed its check: for six elements, differences between mean shifts were 0.32 V off, where 0.25 was allowed and predicting no change gives 0.44. That supports a large change's direction, and not its size. The other quantities are unchecked. Measured with Sr alone, in other stacks: the most negative of five caps of unknown dose (Kirsch et al., Applied Physics Letters, 2008), whose shifts were 0.25 to 0.6 V in size (Sivasubramani et al., VLSI Symposium 2007).", "limits": "There is no silicon channel, gate metal or fixed charge, and the layer was put at the interface by hand. The potentials have no explicit long-range electrostatics. PET-MAD's energies favour large dipoles more than r²SCAN's do, so it probably exaggerates differences between layers. The slab's free faces can set its gap. The melt's height is fixed by an assumed volume for each oxide, which the added thickness mostly repeats.", "note": "This is one small glass. Its step scatters from glass to glass by 0.6 to 1.2 V, depending on the layer, so only the mean of many is a prediction. A state's shares are as the DFT code divides it among the atoms, and another division would give other shares.", "zero_of_the_shifts": "The blank only adds HfO₂ to HfO₂, which should shift nothing, yet its vacuum step lies 0.26 ± 0.05 V from that of the stack with no layer, for an unknown cause. So the zero of these shifts is unsure by about that much, and those from the blank were mostly more negative than the measured ones.", "threshold_shift_of_all_cells_V": {"mean": -1.016, "standard_error": 0.078, "cells": 127, "mean_from_the_stack_with_no_layer": -0.744}, "r2SCAN": {"vacuum_step_hafnia_less_silica_eV": -1.483, "slab_gap_eV": 3.635, "highest_filled_state_shares": {"O": 0.94, "Si": 0.02, "Hf": 0.02, "Sr": 0.02, "Mg": 0.01}, "lowest_empty_state_shares": {"O": 0.39, "Si": 0.0, "Hf": 0.61, "Sr": 0.0, "Mg": 0.0}, "threshold_shift_V": -0.018, "largest_force_left_eV_per_angstrom": 0.172, "dopants": {"Mg": {"effective_coordination_number": 5.07, "oxygen_bond_angstrom": 2.089, "share_of_its_oxygens_on_Si": 0.27, "share_of_its_oxygens_on_Hf": 0.82}, "Sr": {"effective_coordination_number": 5.82, "oxygen_bond_angstrom": 2.544, "share_of_its_oxygens_on_Si": 0.64, "share_of_its_oxygens_on_Hf": 0.44}}, "Si_O_Si_bridges": 43, "oxygens_on_one_Si": 11, "O_O_bonds": 0}, "structure_from_the_learned_potentials": {"cell_angstrom": [10.5, 10.5, 29.0], "elements": "O Si O O O O Si O O O Si O O O Si O O Si O Si O Si O O O Si O Si Si O Si Si O O O O Si O O O O O Si O O O O O Si Si Si Si O O O O O O O O Si O O Si Si Si O O Si O Si O O Hf O Hf Hf Hf Hf O Hf O Hf Hf O O Hf O Hf O Hf O Hf O O Hf O O O Hf O Hf O O O O O O O O O O Hf O O O O O O O O O O O Hf Hf Hf O Hf O O Hf O O O O Hf O Hf O Hf O O O O O Sr O O Sr Sr Sr O Sr Sr Mg Mg O O O", "tags": "0101000010011010010001010111010000100011110111101101010110111110100100111122112212211212121122221111122122211221212221111222122111121211122221211111111111111111", "positions_angstrom": [[2.121, 7.28, 5.489], [6.461, 8.6, 10.244], [10.264, 1.556, 8.224], [9.756, 10.451, 17.931], [2.691, 8.242, 7.978], [8.355, 8.876, 7.044], [4.831, 10.38, 6.373], [0.05, 10.174, 6.263], [9.915, 2.524, 12.26], [6.27, 8.581, 8.612], [0.687, 0.964, 7.0], [2.6, 9.024, 11.084], [3.752, 3.186, 14.948], [10.127, 7.461, 5.86], [1.188, 8.078, 11.487], [0.096, 8.623, 8.276], [5.405, 4.219, 6.639], [5.266, 5.906, 10.422], [1.073, 3.748, 7.829], [0.381, 2.865, 8.983], [3.674, 9.359, 5.794], [0.866, 3.234, 11.896], [3.021, 3.514, 5.966], [8.905, 0.67, 10.855], [0.8, 4.905, 5.505], [7.093, 4.175, 12.057], [3.848, 6.326, 11.071], [7.982, 10.213, 14.584], [0.868, 6.426, 6.073], [8.328, 5.185, 11.751], [1.425, 3.586, 6.254], [3.498, 0.993, 8.595], [4.831, 1.484, 5.899], [4.603, 10.494, 7.965], [7.947, 8.924, 10.808], [6.742, 6.724, 6.882], [9.913, 8.779, 6.814], [4.023, 2.496, 8.198], [3.507, 0.849, 10.208], [1.92, 2.706, 12.942], [7.409, 2.708, 11.408], [0.467, 4.798, 12.1], [6.857, 8.356, 7.126], [6.662, 3.976, 13.578], [2.031, 7.324, 12.762], [1.343, 2.89, 10.324], [5.748, 4.568, 11.207], [1.055, 6.288, 7.692], [3.576, 6.76, 12.648], [9.689, 5.751, 12.494], [1.317, 7.613, 8.582], [9.108, 9.736, 11.609], [0.813, 2.128, 5.851], [0.192, 9.425, 11.419], [2.126, 0.716, 7.743], [4.614, 7.713, 13.385], [3.79, 5.251, 13.366], [6.137, 9.443, 6.13], [9.441, 3.185, 9.768], [1.24, 7.19, 10.109], [3.781, 10.071, 11.291], [2.127, 5.681, 15.272], [8.878, 9.662, 13.256], [5.452, 5.758, 7.252], [8.896, 2.253, 11.0], [3.242, 7.932, 6.461], [4.287, 6.706, 6.646], [6.312, 7.067, 10.732], [4.372, 2.923, 6.654], [5.309, 5.519, 8.859], [3.411, 4.75, 14.879], [9.269, 5.73, 14.076], [2.407, 0.222, 17.769], [7.718, 4.13, 18.122], [2.686, 3.441, 21.49], [4.436, 4.855, 21.976], [4.504, 4.532, 18.031], [0.889, 9.174, 18.088], [4.436, 10.102, 21.989], [6.19, 5.967, 21.695], [6.362, 6.891, 19.606], [9.684, 3.437, 21.494], [0.936, 4.853, 21.976], [2.516, 6.724, 19.689], [4.424, 5.668, 19.821], [2.685, 0.715, 21.693], [9.701, 6.557, 19.29], [4.434, 8.728, 23.461], [1.078, 3.971, 18.001], [7.932, 3.48, 23.448], [2.983, 7.169, 16.446], [6.279, 5.71, 17.974], [9.686, 2.186, 23.078], [2.685, 8.689, 21.506], [4.432, 3.483, 23.446], [0.937, 10.101, 21.989], [7.944, 10.434, 19.85], [0.71, 2.427, 19.224], [4.524, 8.301, 16.072], [9.63, 1.156, 19.537], [3.096, 8.169, 18.358], [7.938, 4.853, 21.979], [0.935, 6.287, 23.506], [8.175, 9.043, 15.784], [4.436, 1.044, 23.506], [6.183, 3.443, 21.492], [6.183, 8.69, 21.506], [0.826, 3.073, 16.35], [8.228, 2.414, 18.999], [0.936, 1.043, 23.508], [0.938, 3.482, 23.446], [8.108, 7.811, 19.484], [2.686, 7.434, 23.085], [5.819, 3.089, 18.254], [7.941, 6.287, 23.509], [9.686, 0.71, 21.698], [6.188, 0.715, 21.695], [0.995, 5.293, 19.897], [6.456, 10.358, 14.178], [3.058, 3.107, 18.423], [7.921, 5.351, 19.895], [9.687, 5.965, 21.691], [9.684, 8.686, 21.504], [4.436, 6.288, 23.505], [4.548, 9.825, 17.504], [7.934, 10.1, 21.991], [6.186, 2.191, 23.076], [4.455, 5.358, 16.084], [2.584, 1.325, 19.396], [6.455, 0.23, 17.563], [5.958, 8.42, 18.407], [2.687, 2.192, 23.075], [0.836, 7.792, 19.604], [2.684, 5.967, 21.69], [0.989, 10.46, 19.908], [2.547, 5.663, 17.924], [7.924, 9.279, 17.932], [7.936, 1.042, 23.511], [9.687, 7.433, 23.085], [0.936, 8.728, 23.461], [6.188, 7.436, 23.087], [4.417, 0.426, 19.596], [7.931, 8.727, 23.462], [1.518, 8.505, 16.233], [4.278, 0.356, 15.849], [8.54, 1.135, 15.073], [6.161, 1.967, 15.592], [9.716, 4.974, 17.989], [5.27, 9.514, 10.844], [9.466, 3.316, 14.799], [2.219, 1.385, 15.218], [10.257, 7.835, 14.705], [3.871, 0.22, 12.77], [4.206, 2.719, 12.339], [6.685, 5.993, 14.982], [4.74, 9.524, 14.248], [6.37, 1.327, 19.301], [10.169, 7.249, 12.164], [7.641, 4.015, 16.209], [9.759, 7.86, 17.671]]}, "structure_after_r2SCAN": {"cell_angstrom": [10.5, 10.5, 29.0], "elements": "O Si O O O O Si O O O Si O O O Si O O Si O Si O Si O O O Si O Si Si O Si Si O O O O Si O O O O O Si O O O O O Si Si Si Si O O O O O O O O Si O O Si Si Si O O Si O Si O O Hf O Hf Hf Hf Hf O Hf O Hf Hf O O Hf O Hf O Hf O Hf O O Hf O O O Hf O Hf O O O O O O O O O O Hf O O O O O O O O O O O Hf Hf Hf O Hf O O Hf O O O O Hf O Hf O Hf O O O O O Sr O O Sr Sr Sr O Sr Sr Mg Mg O O O", "tags": "0101000010011010010001010111010000100011110111101101010110111110100100111122112212211212121122221111122122211221212221111222122111121211122221211111111111111111", "positions_angstrom": [[2.121, 7.28, 5.489], [6.526, 8.621, 10.22], [10.264, 1.556, 8.224], [10.394, 10.628, 17.562], [2.691, 8.242, 7.978], [8.355, 8.876, 7.044], [4.831, 10.38, 6.373], [0.05, 10.174, 6.263], [9.977, 2.58, 12.186], [6.27, 8.581, 8.612], [0.687, 0.964, 7.0], [2.665, 9.012, 11.224], [4.12, 3.142, 14.671], [10.127, 7.461, 5.86], [1.187, 8.082, 11.402], [0.096, 8.623, 8.276], [5.405, 4.219, 6.639], [5.335, 5.975, 10.406], [1.073, 3.748, 7.829], [0.381, 2.865, 8.983], [3.674, 9.359, 5.794], [0.933, 3.262, 11.809], [3.021, 3.514, 5.966], [8.969, 0.752, 10.728], [0.8, 4.905, 5.505], [7.169, 4.263, 12.012], [3.976, 6.534, 11.085], [8.358, 10.321, 14.329], [0.868, 6.426, 6.073], [8.414, 5.25, 11.685], [1.425, 3.586, 6.254], [3.498, 0.993, 8.595], [4.831, 1.484, 5.899], [4.603, 10.494, 7.965], [7.997, 9.011, 10.74], [6.742, 6.724, 6.882], [9.913, 8.779, 6.814], [4.023, 2.496, 8.198], [3.535, 0.826, 10.207], [1.978, 2.749, 12.868], [7.452, 2.774, 11.387], [0.558, 4.841, 11.924], [6.857, 8.356, 7.126], [6.774, 4.141, 13.534], [1.926, 7.243, 12.708], [1.394, 2.84, 10.269], [5.798, 4.627, 11.177], [1.055, 6.288, 7.692], [3.476, 6.736, 12.636], [9.809, 5.82, 12.357], [1.317, 7.613, 8.582], [9.251, 9.8, 11.412], [0.813, 2.128, 5.851], [0.288, 9.452, 11.054], [2.126, 0.716, 7.743], [4.233, 7.665, 13.744], [3.757, 5.2, 13.168], [6.137, 9.443, 6.13], [9.464, 3.267, 9.731], [1.391, 7.151, 10.081], [3.839, 10.072, 11.295], [2.47, 5.478, 15.377], [9.277, 9.745, 13.062], [5.452, 5.758, 7.252], [8.931, 2.318, 10.955], [3.242, 7.932, 6.461], [4.287, 6.706, 6.646], [6.448, 7.079, 10.706], [4.372, 2.923, 6.654], [5.309, 5.519, 8.859], [3.752, 4.687, 14.727], [9.559, 5.814, 13.958], [3.03, 0.564, 17.437], [8.351, 4.37, 17.826], [3.374, 3.836, 21.101], [5.124, 5.25, 21.587], [5.142, 4.875, 17.726], [1.606, 9.413, 17.706], [5.124, 10.497, 21.6], [6.878, 6.362, 21.307], [7.07, 7.194, 19.208], [10.373, 3.832, 21.105], [1.624, 5.247, 21.587], [3.184, 7.094, 19.308], [5.131, 6.05, 19.479], [3.374, 1.11, 21.304], [10.44, 6.805, 18.825], [5.123, 9.123, 23.072], [1.761, 4.281, 17.451], [8.62, 3.874, 23.06], [3.645, 7.445, 15.915], [6.931, 6.04, 17.548], [10.375, 2.581, 22.689], [3.373, 9.084, 21.117], [5.121, 3.878, 23.058], [1.625, 10.495, 21.6], [8.606, 10.769, 19.492], [1.368, 2.779, 18.846], [5.293, 8.464, 15.902], [10.351, 1.434, 19.117], [3.642, 8.564, 17.948], [8.626, 5.248, 21.59], [1.624, 6.682, 23.118], [8.619, 9.202, 15.567], [5.125, 1.439, 23.117], [6.871, 3.837, 21.103], [6.872, 9.085, 21.117], [1.332, 3.013, 16.117], [8.906, 2.665, 18.626], [1.625, 1.438, 23.119], [1.627, 3.876, 23.058], [8.836, 8.102, 18.868], [3.374, 7.829, 22.696], [6.44, 3.443, 18.114], [8.63, 6.681, 23.121], [10.374, 1.104, 21.309], [6.876, 1.11, 21.307], [1.696, 5.622, 19.473], [6.855, 10.367, 13.82], [3.697, 3.451, 17.998], [8.619, 5.691, 19.506], [10.376, 6.36, 21.303], [10.372, 9.081, 21.116], [5.124, 6.683, 23.116], [5.105, 10.095, 17.276], [8.623, 10.495, 21.602], [6.875, 2.586, 22.688], [4.962, 5.391, 15.685], [3.2, 1.703, 19.027], [6.995, 0.587, 17.28], [6.536, 8.784, 18.208], [3.375, 2.586, 22.686], [1.481, 8.132, 19.308], [3.373, 6.362, 21.302], [1.658, 10.789, 19.528], [3.32, 6.079, 17.581], [8.43, 9.706, 17.6], [8.625, 1.436, 23.122], [10.376, 7.828, 22.696], [1.624, 9.123, 23.072], [6.876, 7.831, 22.698], [5.035, 0.745, 19.285], [8.62, 9.122, 23.074], [2.253, 8.874, 15.729], [4.819, 0.498, 15.577], [8.863, 1.26, 14.813], [6.573, 2.213, 15.255], [10.368, 5.17, 17.574], [5.31, 9.466, 10.872], [10.006, 3.368, 14.65], [2.626, 1.274, 14.956], [10.688, 7.88, 14.658], [4.018, 0.266, 12.745], [4.264, 2.744, 12.14], [7.228, 6.14, 14.929], [5.122, 9.652, 14.122], [6.997, 1.669, 19.023], [10.161, 7.329, 11.935], [8.167, 4.124, 15.949], [10.767, 7.898, 17.158]]}, "run_times": ["melt and quench of 2 cells with the learned potential PET-MAD, 64 runs (160 atoms): 2,063 to 6,401 s each on 4 vCPUs (AMD EPYC, Intel Xeon).", "r²SCAN relaxation, 127 runs (160 atoms): 87 to 799 s each on 16 vCPUs (AMD EPYC, Intel Xeon).", "HSE06 single point, 4 runs (160 atoms): 402 to 529 s each on 16 vCPUs (AMD EPYC)."]}